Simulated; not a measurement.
{"formula": "La12Pd5Sn", "space_group": "Immm", "property": "plasma frequency and Fermi velocity", "method": {"name": "r²SCAN", "program": "The DFT code and BoltzTraP2 26.3.1", "known_error": "In our tests on 28 metals, its plasma frequencies missed the measured ones by 13% in the median and were mostly too high, most of all in the magnets Fe and FeSn, at 1.7 and 2.6 times the measured."}, "notes": ["BoltzTraP2 interpolated the bands from 3187 irreducible k-points. The sums over the Fermi surface are at 300 K, without spin–orbit coupling. The plasma frequency is Drude's, unscreened. All electrons are taken to have one mean free path λ, which isn't calculated. Correlations that make electrons heavier are left out."], "values": {"plasma_frequency_eV": 2.01, "rms_fermi_velocity_1e5_m_per_s": 2.24, "resistivity_times_mean_free_path_1e-16_ohm_m2": 29.6, "lowest_plasma_frequency_eV": 1.98, "highest_plasma_frequency_eV": 2.05, "resistivity_times_mean_free_path_along_best_axis_1e-16_ohm_m2": 28.8, "resistivity_times_mean_free_path_along_worst_axis_1e-16_ohm_m2": 30.4}, "structure": {"cell": {"a": 9.894, "b": 10.37, "c": 10.841}, "sites": [["La", "8l", 0, 0.186, 0.2112], ["La", "8m", 0.3031, 0, 0.3266], ["La", "8n", 0.297, 0.1792, 0], ["Pd", "2a", 0, 0, 0], ["Pd", "4g", 0, 0.358, 0], ["Pd", "4j", 0.5, 0, 0.1325], ["Sn", "2c", 0.5, 0.5, 0]], "relaxed_in": "r²SCAN", "starting_structure": "a calculated one from the Alexandria database"}, "ground_state": {"method": "r²SCAN", "program": "dft", "energy_above_hull_meV_per_atom": 32, "magnetic_order": "none"}, "notes_on_the_results": {"notes": ["The plasma frequency is 2.05 eV along c, 2.00 along b and 1.98 along a, with a root mean square of 2.01. On their own k-mesh, these sums have 0.95 states per eV and atom at the Fermi level.", "The resistivity times λ is 28.8 × 10⁻¹⁶ Ω m² along c, 29.6 along a and 30.4 along b, with a harmonic mean of 29.6."]}, "run_times": {"this_property": ["r²SCAN single point with band energies, 15 runs (18 atoms, 96 k-points): from 34 s (bands at 30 k-points) to 4.3 min (bands at 797 k-points) on 16 vCPUs, summing to 24 min.", "BoltzTraP2, band interpolation and Boltzmann transport, 5 runs (18 atoms, 12 bands): from 3 s (163 irreducible k-points) to 9 s (1,148 irreducible k-points) on 4 vCPUs (Intel Xeon), summing to 26 s.", "BoltzTraP2, band interpolation and Boltzmann transport (18 atoms, 12 bands, 3,187 irreducible k-points): 34 s on 32 vCPUs (AMD EPYC).", "Together these used 6.9 vCPU-hours."]}}